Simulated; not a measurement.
{"formula": "Cs2SrTiCl6", "space_group": "Fm-3m", "property": "band gap", "method": {"name": "HSE06, without phonons or spin–orbit coupling", "program": "dft", "known_error": "In our tests on 44 magnetic insulators of 3d metals, HSE06 missed the measured gap, mostly an edge of absorption, by 0.7 eV on average, and was usually too wide."}, "notes": ["Whether the gap is direct is judged in the zone of the magnetic cell, which is twice as large as the crystal's primitive cell and folds its bands.", "Excitations within a partly filled d shell can absorb light far below this gap.", "The remaining notes are on the crystal's structure and ground state.", "r²SCAN+U+rVV10 can choose the wrong magnetic order, or give one to a crystal that really has none."], "values": {"band_gap_eV": 2.67, "gap_type": "indirect", "least_direct_gap_eV": 2.76, "sizes_of_the_largest_moments_within_atomic_spheres_μB": {"Ti": 1.56}}, "structure": {"cell": {"a": 10.708}, "sites": [["Cs", "8c", 0.25, 0.25, 0.25], ["Sr", "4a", 0, 0, 0], ["Ti", "4b", 0.5, 0.5, 0.5], ["Cl", "24e", 0.2625, 0, 0]], "relaxed_in": "r²SCAN+U+rVV10 (U = 1.4 eV on Ti)", "starting_structure": "a calculated one from the Alexandria database"}, "ground_state": {"method": "r²SCAN+U+rVV10", "program": "dft", "energy_above_hull_meV_per_atom": 11, "band_gap_eV": 2.08, "magnetic_order": "antiferromagnetic"}, "notes_on_the_results": {"notes": ["The remaining notes are on the crystal's structure and ground state.", "The spins lie 7.6 Å or more apart and hardly couple, so they would be paramagnetic at all but the lowest temperatures."]}, "run_times": {"this_property": ["HSE06 single point with band energies (20 atoms, 12 k-points, bands at 6 k-points, spin-polarised): 90 s on 16 vCPUs (Intel Xeon)."]}}